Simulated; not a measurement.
{"formula": "Zr3Ti2Zn3", "space_group": "Immm", "property": "relaxed structure and formation energy", "method": {"name": "r²SCAN", "program": "dft", "known_error": "On alloys and other crystals with few anions or none in our tests, it missed measured formation enthalpies by 0.05 eV per atom and volumes by 1.5% on average. Its competing phases and elements may have used any of our builds. Put on one zero, their energies agreed within 0.13 meV per atom in nine of ten, but about one magnetic run in fifty ended in another state."}, "notes": ["A learned potential took the relaxation's first steps, and DFT finished it. No distortion of lower symmetry was looked for, except any that an order of spins or orbitals brings, so the crystal may be unstable against one.", "The hull is built from a list of measured and predicted phases of these elements, in the same method. Most of those were relaxed by a learned potential and then loosely by DFT, which in a few left the potential's cell as it was.", "In our tests the cohesive energies of 22 transition metals missed by 0.4 eV per atom on average, and a compound carries its elements' errors in proportion.", "The states at the Fermi level are averaged over about 0.1 eV.", "A label such as Zr1 counts that element's sites, in the structure's order.", "The formation energy is relative to ω-Zr (lower in r²SCAN than its usual form), ω-Ti (lower in r²SCAN than its usual form) and hcp Zn.", "Our list of phases has no other structure of this formula, so none was compared.", "r²SCAN can give a metal moments that are too large, or that the real one lacks, and can choose the wrong order."], "caution": "Some of these results are doubtful; see the notes after them.", "structure": {"cell": {"a": 3.32, "b": 4.63, "c": 18.993}, "sites": [["Zr", "2a", 0, 0, 0], ["Zr", "4j", 0.5, 0, 0.3752], ["Ti", "4i", 0, 0, 0.2427], ["Zn", "2c", 0.5, 0.5, 0], ["Zn", "4j", 0.5, 0, 0.1284]], "relaxed_in": "r²SCAN", "before_relaxation": {"source": "a calculated one from the Alexandria database", "space_group": "Immm", "cell": {"a": 3.232, "b": 4.772, "c": 19.105}, "sites": [["Zr", "2a", 0, 0, 0], ["Zr", "4j", 0.5, 0, 0.3733], ["Ti", "4i", 0, 0, 0.242], ["Zn", "2c", 0.5, 0.5, 0], ["Zn", "4j", 0.5, 0, 0.1267]]}}, "values": {"formation_energy_eV_per_atom": -0.208, "energy_above_hull_meV_per_atom": 34, "cohesive_energy_eV_per_atom": 4.06, "band_gap_eV": 0.0, "states_at_fermi_level_per_eV_per_atom": 0.57, "unenhanced_sommerfeld_coefficient_mJ_per_K2_per_mol_of_atoms": 1.35, "density_g_per_cm3": 6.43, "volume_Å3_per_atom": 18.25, "magnetic_order": "ferromagnetic", "kind_of_order_is_decided_in_this_method": false, "net_moment_μB_per_formula_unit": 1.37, "dimensions_of_bonding": 3, "is_polar": false, "nearest_neighbours_Å": {"Ti–Zn": 2.73, "Zr–Zn": 2.85}, "neighbours": {"Zr1": "8 Zn (4 at 2.85 and 4 at 2.95 Å) and 6 Zr (4 at 3.31 and 2 at 3.32 Å)", "Zr2": "6 Zn (4 at 2.85 and 2 at 2.89 Å), 4 Ti (2 at 3.02 and 2 at 3.22 Å) and 4 Zr (2 at 3.31 and 2 at 3.32 Å)", "Ti": "2 Zn at 2.73 Å, 6 Ti (4 at 2.86 and 2 at 3.32 Å) and 4 Zr (2 at 3.02 and 2 at 3.22 Å)", "Zn1": "8 Zr (4 at 2.85 and 4 at 2.89 Å) and 6 Zn (2 at 3.32 and 4 at 3.36 Å)", "Zn2": "2 Ti at 2.73 Å and 6 Zr (4 at 2.85 and 2 at 2.95 Å)"}, "lowest_mixture_of_other_formulas": [{"formula": "ZrZn", "space_group": "Pm-3m", "share_of_atoms": 0.75, "formation_energy_eV_per_atom": -0.322, "structure_is_from": "the Materials Project"}, {"formula": "Ti", "share_of_atoms": 0.25}], "energy_above_that_mixture_meV_per_atom": 34}, "notes_on_the_results": {"notes": ["The magnetic order is undecided, since the lowest states are too close to rank with confidence."]}, "run_times": {"relaxation_and_ground_state": ["The learned potential PET-MAD, first guess at the structure, which DFT may not use (8 atoms): 13 s on 4 vCPUs (AMD EPYC).", "r²SCAN single point, 4 runs (8 atoms): from 10 s (64 k-points, spin-polarised) to 20 s (288 k-points, spin-polarised, light settings) on 4 vCPUs (AMD EPYC), summing to 57 s.", "r²SCAN single point, 16 runs (spin-polarised): from 9 s (8 atoms, 480 k-points, light settings) to 98 s (32 atoms, 240 k-points) on 16 vCPUs, summing to 9.4 min.", "r²SCAN relaxation, 4 runs (spin-polarised): from 17 s (8 atoms, 336 k-points, 6 steps) to 2.7 min (32 atoms, 80 k-points, 7 steps) on 16 vCPUs (AMD EPYC), summing to 4.2 min.", "r²SCAN single point (8 atoms, 288 k-points, spin-polarised, light settings): 6.3 min on 4 vCPUs (AMD EPYC).", "r²SCAN single point (16 atoms, 144 k-points, spin-polarised, light settings): 96 s on 16 vCPUs (AMD EPYC).", "r²SCAN single point with band energies (8 atoms, 960 k-points, bands at 286 k-points, spin-polarised): 23 s on 16 vCPUs (AMD EPYC).", "Together these used 4.6 vCPU-hours."]}}